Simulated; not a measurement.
{"kind": "a ferroelectric domain wall in a random alloy", "material": "Hf₀.₈₃₃Y₀.₀₈₃Nb₀.₀₈₃O₂", "phase": "the polar orthorhombic phase (Pca2₁), with its long axis a, its polar and spacer layers of oxygen stacked along b, and its polar axis c. Its non-polar parent is taken as the cubic fluorite", "condition": "on its own relaxed lattice", "wall": "180° wall on (010), with the tetragonal pattern kept and the polar layers in register", "domains": "B is A under the operation (−a,b,−c) about a cation's site of the cubic fluorite. The tetragonal pattern is the oxygen columns' alternating shift along a.", "route": "As the wall moves, each oxygen stays within its own tetrahedron of cations.", "method": "Plane-wave PAW DFT at 0 K, with no applied field and no zero-point energy, in the DFT code, whose builds are named with the runs below. The main method is r²SCAN+rVV10, on whose forces the structures were relaxed. The periodic cell has 216 sites and two walls, and is 45 Å long. It holds one random arrangement (number 1), with the guests spread evenly over the planes, and its lattice is the single domain's, relaxed in the host's shape. The wall's energy is the mean of four walls, from two cells in which the domains have changed places, so that the alloy's local preference for either domain cancels. One wall was then put at four places, 5.0 Å apart, which climbing elastic bands join. The learned potential PET-MAD proposed starts and steps. It relaxed 6 shaken copies of each single domain, 11 of each place of the wall and several starting paths for each band, and DFT tried the lowest. A copy of a single domain in which a row had reversed wasn't counted, though in a rich alloy one can be lower. The values in r²SCAN, PBEsol, LDA and HSE06 are single points on the main method's structures, stretched as each one's lattice of the pure host is, which tend to agree better than separate relaxations would. At this wall the LDA can favour the form halfway through a step, where it usually has no point. So its barriers, which count from a band's ends, can lie far under its highest climbs, as they did by 21 to 69% in three alloys that are rich in Zr. In a rich alloy the pure host's stretch leaves the other methods under stress. The DFT code's energies are on a shifted 2×2×1 k-mesh, at a cutoff of 540 eV (510 in HSE06). Its search for lower electronic states was on for each of those points, which were closed shells, without spin. A band has a well, so the mean is of the highest climbs between images, which only the main method has.", "numerical_checks": "One arrangement in a small cell is only a sample. Along one series of AlScN the wall's energy strayed from a smooth trend by up to about 20%. Barriers hold only for the cell that is named, since in AlN eight lone defects' effects on one changed by 100% of their mean size, on average, in a cell of twice the area.", "series": ["The 180° wall on (010), with the tetragonal pattern kept and the polar layers in register, moving so that each oxygen stays within its own tetrahedron of cations, in HfO₂ alloyed with Y and Nb in the ratio 1:1, in arrangement 1, changing the share of its Hf that is replaced", "The 180° wall on (010), with the tetragonal pattern kept and the polar layers in register, moving so that each oxygen stays within its own tetrahedron of cations, in HfO₂ with about 17% of its Hf replaced, in arrangement 1, changing the guests"], "lab_check": "No measured wall energy, barrier or binding energy was found for HfO₂ or ZrO₂, so these values are unchecked. Of the first twelve 180° walls calculated in Hf₀.₅Zr₀.₅O₂, the main method's lowest is the one that is locally Pbca, which is the one that has been imaged (PMC8814215). That is a weak test, since earlier calculations agree. A preprint's line scans find more La at two of HfO₂'s walls than in the domains (arXiv:2603.15041), and our mark, set beforehand, was that La paired with a vacancy binds by over 0.05 eV at more than half of the walls. It does so at four of the six that were calculated, one of them by only 0.07 eV, and the other two give no binding, since the vacancy hops. That too is weak, as it tests only a sign, and our rule for telling a hop was settled after those runs.", "doubts": ["Some of these results are doubtful; see the notes after them."], "wall_energy_mJ_per_m2": {"r²SCAN+rVV10": 366, "r²SCAN": 325, "PBEsol": 339, "LDA": 398, "HSE06": 302}, "mean_barrier_of_the_three_steps_in_both_directions_mJ_per_m2": {"r²SCAN+rVV10": 92}, "agreement": "The methods agree on the sign of the wall's energy, and span 24% of the largest value. Only r²SCAN+rVV10 gave the mean barrier to one step of the wall.", "frame": "The wall lies in the xy plane, with the domain A above it and B below, and a step moves it upwards, so that B grows. From the non-polar parent, A's cations are shifted against its anions towards +x, and B's towards −x, and at a 90° wall both towards +z as well. A row is a line of atoms along x.", "steps": [{"band": 1, "cations_beside_the_oxygens_that_move": {"Hf": 7, "Y": 1}, "top_over_its_first_and_last_end_eV": {"r²SCAN+rVV10": [0.078, 0.047], "r²SCAN": [0.099, 0.049], "PBEsol": [0.072, 0.041], "LDA": [0.025, 0.025], "HSE06": [0.095, 0.025]}, "highest_climb_between_its_images_upwards_and_downwards_eV": {"r²SCAN+rVV10": [0.16, 0.1]}}, {"band": 2, "cations_beside_the_oxygens_that_move": {"Hf": 6, "Nb": 1, "Y": 1}, "barrier_upwards_and_downwards_eV": {"r²SCAN+rVV10": [0.188, 0.497], "r²SCAN": [0.187, 0.481], "PBEsol": [0.17, 0.448], "LDA": [0.149, 0.434], "HSE06": [0.195, 0.471]}}, {"band": 3, "cations_beside_the_oxygens_that_move": {"Hf": 7, "Nb": 1}, "barrier_upwards_and_downwards_eV": {"r²SCAN+rVV10": [0.348, 0.539], "r²SCAN": [0.352, 0.54], "PBEsol": [0.327, 0.499], "LDA": [0.303, 0.49], "HSE06": [0.343, 0.553]}}], "in_r²SCAN+rVV10": {"lattice_Å": {"a": 5.245, "b": 5.033, "c": 5.058}, "shift_between_the_domains_as_a_share_of_the_pure_host's": 0.993, "wall's_area_in_the_cell_Å2": 53.1, "pure_host's_wall_energy_mJ_per_m2": 420, "bonds_and_charges": {"about": "An ion's neighbours are the counter-ions within 1.27 times the mean of its three shortest bonds.", "in_a_single_domain": {"O": {"least_and_most_Bader_charge": [-1.39, -1.25]}, "Hf": {"ions_by_number_of_neighbours": {"7": 60}, "shortest_mean_longest_bond_Å": [1.973, 2.147, 2.365], "least_and_most_Bader_charge": [2.72, 2.74]}, "Y": {"ions_by_number_of_neighbours": {"7": 6}, "shortest_mean_longest_bond_Å": [2.127, 2.274, 2.404], "least_and_most_Bader_charge": [2.25, 2.25]}, "Nb": {"ions_by_number_of_neighbours": {"7": 6}, "shortest_mean_longest_bond_Å": [1.902, 2.07, 2.277], "least_and_most_Bader_charge": [2.87, 2.91]}}, "within_2.9_Å_of_the_walls": {"O": {"least_and_most_Bader_charge": [-1.39, -1.23]}, "Hf": {"ions_by_number_of_neighbours": {"6": 3, "7": 11}, "shortest_mean_longest_bond_Å": [1.961, 2.147, 2.454], "least_and_most_Bader_charge": [2.71, 2.74]}, "Y": {"ions_by_number_of_neighbours": {"8": 1}, "shortest_mean_longest_bond_Å": [2.154, 2.362, 2.785], "least_and_most_Bader_charge": [2.26, 2.26]}, "Nb": {"ions_by_number_of_neighbours": {"6": 1}, "shortest_mean_longest_bond_Å": [1.895, 2.012, 2.154], "least_and_most_Bader_charge": [2.89, 2.89]}}}}, "gap_on_the_k-mesh,_which_misses_Γ,_in_a_single_domain_and_with_the_walls_eV": {"r²SCAN+rVV10": [3.38, 3.33], "HSE06": [4.41, 4.37]}, "structure_in_r²SCAN+rVV10": {"about": "The atoms within 2.9 Å of the plane where the domains were joined, in Å.", "cell": [[5.058, 5.245, 0.0], [-5.058, 5.245, 0.0], [0.181, -0.285, 45.547]], "atoms": ["O 1.635 1.819 -2.819", "O 1.913 4.392 -2.304", "O 4.350 3.286 -2.179", "O 1.618 6.990 -2.771", "O -3.358 4.461 -2.313", "O -0.867 3.321 -2.340", "Hf 0.004 -0.088 -1.214", "Hf 2.578 2.667 -1.214", "Y 0.099 5.216 -1.252", "Hf -2.501 2.730 -1.212", "O 1.248 1.142 -0.034", "O -1.327 6.728 0.162", "O 1.290 3.659 -0.013", "O 3.770 4.156 0.063", "O 1.307 6.549 0.129", "O -1.240 1.461 -0.093", "O -3.827 3.768 -0.020", "O -1.329 4.104 0.019", "Hf -0.109 2.759 1.193", "Hf -2.629 5.168 1.178", "Hf -0.040 7.983 1.205", "Hf 2.401 5.180 1.204", "O 0.718 4.525 2.112", "O 3.209 3.323 2.408", "O 0.761 7.188 2.850", "O -1.782 0.785 2.819", "O -4.404 4.584 2.210", "O -1.787 3.431 2.340"]}, "notes_on_the_results": {"doubts": ["Band 1 passes a form that lies at least 87 meV below both its ends (53% of its height), which the values leave out."]}, "run_times": ["r²SCAN+rVV10 relaxation of the unit cell, with starts or steps proposed by the learned potential PET-MAD, and its Berry phases (12 atoms): 73 s on 8 vCPUs (AMD EPYC).", "r²SCAN+rVV10 relaxations and elastic bands of a clean wall in the DFT code, with starts or steps proposed by the learned potential PET-MAD (108 atoms): 2,751 s on 8 vCPUs (AMD EPYC).", "r²SCAN+rVV10 single points, with a search for lower electronic states (108 atoms): 905 s on 8 vCPUs (AMD EPYC).", "r²SCAN+rVV10 relaxations of the alloy's two single domains, in the DFT code, with starts or steps proposed by the learned potential PET-MAD (216 atoms): 2,617 s on 16 vCPUs (Intel Xeon).", "r²SCAN+rVV10 relaxations of the alloy with the wall at one place, in the DFT code, with starts or steps proposed by the learned potential PET-MAD, 5 runs (216 atoms): 474 to 972 s each on 16 vCPUs (AMD EPYC, Intel Xeon).", "r²SCAN+rVV10 elastic bands of one step of the wall, in the DFT code, with starts or steps proposed by the learned potential PET-MAD, 3 runs (216 atoms): 3,770 to 7,014 s each on 16 vCPUs (Intel Xeon).", "r²SCAN+rVV10 single points, with a search for lower electronic states (216 atoms): 3,118 s on 16 vCPUs (AMD EPYC).", "r²SCAN relaxation of the unit cell, with starts or steps proposed by the learned potential PET-MAD, and its Berry phases (12 atoms): 61 s on 8 vCPUs (AMD EPYC).", "r²SCAN single points, with a search for lower electronic states (216 atoms): 3,110 s on 16 vCPUs (AMD EPYC).", "PBEsol relaxation of the unit cell, with starts or steps proposed by the learned potential PET-MAD, and its Berry phases (12 atoms): 63 s on 8 vCPUs (AMD EPYC).", "PBEsol single points, with a search for lower electronic states (216 atoms): 913 s on 16 vCPUs (AMD EPYC).", "LDA relaxation of the unit cell, with starts or steps proposed by the learned potential PET-MAD, and its Berry phases (12 atoms): 55 s on 8 vCPUs (AMD EPYC).", "LDA single points, with a search for lower electronic states (216 atoms): 705 s on 16 vCPUs (AMD EPYC).", "HSE06 relaxation of the unit cell, with starts or steps proposed by the learned potential PET-MAD (12 atoms): 63 s on 8 vCPUs (AMD EPYC).", "HSE06 single points, with a search for lower electronic states (216 atoms): 323 s on one H100."]}